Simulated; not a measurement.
{"formula": "HfZrFe", "space_group": "C2/m", "property": "magnetic ground state among collinear orders", "method": {"name": "r²SCAN", "program": "dft", "known_error": "On metals of V to Ni other than oxides and halides in our tests, it told rightly whether a magnet has a net moment or is an antiferromagnet in 82 of 96, made strong magnets' net moments 14% too large on average, and gave moments to 13 of 22 that have no magnetic order. Its competing phases and elements may have used any of our builds. Put on one zero, their energies agreed within 0.13 meV per atom in nine of ten, but about one magnetic run in fifty ended in another state."}, "notes": ["The moments are spins alone, and a site's is that within a sphere whose radius is about 0.4 of its atom's shortest bond.", "The values with spin–orbit coupling rest on a further run, with no atom moved and the spins started along c. All the others leave it out.", "r²SCAN puts the magnetic metals Cr, Fe and Co too low in energy beside many of their compounds, so one that has been made can seem unstable, most of all where that element is among its competing phases.", "Plain r²SCAN's moments in the antiferromagnetic metals that we tested were about right where the measured ones are large, but 1 to 2 μB too high where those are about 2 μB or less. Plain r²SCAN also gives moments, small or large, to many metals that have no magnetic order."], "caution": "Some of these results are doubtful; see the notes after them.", "values": {"magnetic_order": "antiferromagnetic", "kind_of_order_is_decided_in_this_method": true, "net_moment_μB_per_formula_unit": 0.0, "site_moments_μB": {"Hf": [0.12, -0.12], "Zr": [0.13, -0.13], "Fe": [1.54, -1.54]}, "with_spin_orbit": {"sizes_of_spin_moments_μB": {"Fe": 1.54}}, "without_it_on_the_same_k_points": {"sizes_of_spin_moments_μB": {"Fe": 1.54}}, "list_of_orders": [{"order": "spins opposed in all of the Fe–Fe pairs at 2.62 Å, all at 4.26 Å and none at 4.92 Å", "energy_meV_per_magnetic_atom": -4.5}, {"order": "the ground state's order (spins opposed in none of the Fe–Fe pairs at 2.62 Å, half at 4.26 Å and all at 4.92 Å)", "energy_meV_per_magnetic_atom": -4.1}, {"order": "spins opposed in all of the Fe–Fe pairs at 2.62 Å, all at 4.26 Å and all at 4.92 Å", "energy_meV_per_magnetic_atom": -3.0}, {"order": "parallel spins", "energy_meV_per_magnetic_atom": 0}]}, "structure": {"cell": {"a": 11.073, "b": 3.337, "c": 7.346, "beta": 123.96}, "sites": [["Hf", "4i", 0.1622, 0, 0.0695], ["Zr", "4i", 0.4121, 0, 0.6269], ["Fe", "4i", 0.1345, 0, 0.6807]], "relaxed_in": "r²SCAN", "starting_structure": "a calculated one from the Alexandria database"}, "ground_state": {"method": "r²SCAN", "program": "dft", "energy_above_hull_meV_per_atom": 148}, "notes_on_the_results": {"notes": ["By their coarse meshes of k-points, the list's energies can be several meV off.", "Spins are parallel out to 3.34 Å, and opposed in all of the Fe–Fe pairs at 4.23 Å and in none at 4.27 Å. The spins form alternating (010) layers, 1.7 Å apart.", "This is the lowest state found from 19 collinear starts. The list's distances and energies, per Fe, are from rougher runs with fewer k-points, on the structure relaxed from parallel spins. With the two compared states relaxed and with the full k-points, this state lies 9.4 meV per Fe below parallel spins. The order that is lowest in the list has no final run to set against this one, so the pattern of the opposed spins is in doubt. The list leaves out further states, from +6.8 up."]}}